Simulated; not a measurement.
{"series": "MoH(Cp)* → MoH* + (Cp)* (Cp is cyclopentadienyl, C5H5), on the clean faces of conductors", "what_changes": "the face", "about": "These values are gathered from the members' own records, and the series may have further members that aren't given here. A pair of members is compared in the methods that have both. The methods disagree on it if two put it in opposite orders, each by more than any stated margin, and it's otherwise too close to tell if one is within that margin. Signs are counted likewise. A percentage is null where the mean size is within the margin. Agreement between methods doesn't show that they're right.", "quantities": [{"quantity": "the reaction's energy, in eV", "methods_and_checks": ["Plane-wave PAW DFT. rev-vdW-DF2 made the structures and vibrations, from starts that learned potentials proposed, and r²SCAN+rVV10, optB88-vdW and RPBE are single points on those structures. optB88-vdW is close kin to rev-vdW-DF2, so their agreement shows little, and RPBE has no dispersion, so it binds large fragments too weakly. A star marks what is adsorbed. Each fragment is alone in its cell on a clean face, where a film that grows is crowded and rough. Energies are electronic, with no zero-point energy unless they say so. Against 9 binding energies of H, O and small molecules on Ru, Rh and Ir, derived from measurements, the mean absolute error was 0.33 eV (29% of the mean size) in rev-vdW-DF2, 0.49 (43%) in r²SCAN+rVV10, 0.33 (29%) in optB88-vdW and 0.29 (25%) in RPBE. In rev-vdW-DF2, all of them were too strong. RPBE's error is mostly that of NH₃ and two alkanes, which it binds too weakly or not at all. In rev-vdW-DF2, 7 differences between them of over 0.2 eV (0.61 on average) were 25% off, and 100% had the right sign. So rev-vdW-DF2 missed our pass mark (0.2 eV and 25%, with differences under 50% off and 85% right in sign). Trends between faces are barely tested. No measured case had a halogen, a precursor or a large ligand, or was on Mo or a compound. In all 26 whole reactions that were checked against tabulated enthalpies (of metal halides, carbonyls and RuO₄), all four methods put the way from the gaseous precursor to the film too far uphill, by a mean 1.6 to 1.9 eV a molecule (47% to 57% of the mean size). Their spread doesn't show this error, and how it's shared among the steps is unknown."], "members": [{"member": "Mo(110)", "note": "MoH(Cp)* has a ring that lies on the slab, and holds its Mo by only one carbon, so it's well on the way to splitting.", "rev-vdW-DF2": 0.19, "r²SCAN+rVV10": 0.16, "optB88-vdW": 0.17, "RPBE": 0.1}, {"member": "Mo(111)", "rev-vdW-DF2": 0.3, "r²SCAN+rVV10": 0.36, "optB88-vdW": 0.25, "RPBE": 0.43}, {"member": "Mo(321)", "rev-vdW-DF2": -0.14, "r²SCAN+rVV10": -0.15, "optB88-vdW": -0.32, "RPBE": -0.66}, {"member": "Mo₃Si(110)", "rev-vdW-DF2": 1.95, "r²SCAN+rVV10": 2.1, "optB88-vdW": 1.88, "RPBE": 2.03}, {"member": "Mo₅Si₃(110)", "rev-vdW-DF2": 2.45, "r²SCAN+rVV10": 2.55, "optB88-vdW": 2.42, "RPBE": 2.55}, {"member": "hexagonal MoSi₂(10-11)", "rev-vdW-DF2": 2.4, "r²SCAN+rVV10": 2.45, "optB88-vdW": 2.29, "RPBE": 2.34}, {"member": "tetragonal MoSi₂(110)", "rev-vdW-DF2": 2.22, "r²SCAN+rVV10": 2.44, "optB88-vdW": 2.24, "RPBE": 2.56}, {"member": "tetragonal MoSi₂(112)", "note": "(Cp)* moves an atom of the slab by 1.29 Å, so it doesn't simply lie on the face as that was cut.", "rev-vdW-DF2": 1.59, "r²SCAN+rVV10": 1.61, "optB88-vdW": 1.44, "RPBE": 1.56}, {"member": "β-Mo₂N(001)", "rev-vdW-DF2": 0.95, "r²SCAN+rVV10": 1.11, "optB88-vdW": 0.94, "RPBE": 1.45}], "agreement": {"margin": 0.05, "all methods but RPBE": {"on_each_member's_sign": {"agree": 9, "disagree": 0}, "on_each_pair's_order": {"agree": 34, "disagree": 0, "too_close_to_tell": 2}}, "all methods": {"on_each_member's_sign": {"agree": 9, "disagree": 0}, "on_each_pair's_order": {"agree": 33, "disagree": 1, "too_close_to_tell": 2}}, "r²SCAN+rVV10 against rev-vdW-DF2": {"on_each_member's_sign": {"agree": 9, "disagree": 0}, "on_each_pair's_order": {"agree": 34, "disagree": 0, "too_close_to_tell": 2}, "mean_difference": 0.08, "mean_absolute_difference_as_percent_of_the_mean_size": 6.6, "mean_absolute_difference_in_changes_between_members_as_percent_of_their_mean_size": 8.3}, "optB88-vdW against rev-vdW-DF2": {"on_each_member's_sign": {"agree": 9, "disagree": 0}, "on_each_pair's_order": {"agree": 34, "disagree": 0, "too_close_to_tell": 2}, "mean_difference": -0.0667, "mean_absolute_difference_as_percent_of_the_mean_size": 5.3, "mean_absolute_difference_in_changes_between_members_as_percent_of_their_mean_size": 6.6}, "RPBE against rev-vdW-DF2": {"on_each_member's_sign": {"agree": 9, "disagree": 0}, "on_each_pair's_order": {"agree": 33, "disagree": 1, "too_close_to_tell": 2}, "mean_difference": 0.05, "mean_absolute_difference_as_percent_of_the_mean_size": 15.2, "mean_absolute_difference_in_changes_between_members_as_percent_of_their_mean_size": 26.9}}}, {"quantity": "the barrier, as the rise from the reactants to the highest of them, the top and the products, in eV", "methods_and_checks": ["Plane-wave PAW DFT. rev-vdW-DF2 made the structures and vibrations, from starts that learned potentials proposed, and r²SCAN+rVV10, optB88-vdW and RPBE are single points on those structures. optB88-vdW is close kin to rev-vdW-DF2, so their agreement shows little, and RPBE has no dispersion, so it binds large fragments too weakly. A star marks what is adsorbed. Each fragment is alone in its cell on a clean face, where a film that grows is crowded and rough. Energies are electronic, with no zero-point energy unless they say so. Against 15 barriers of small molecules on Ru, Rh, Ir and NiAl, derived from measurements (three are those of functionals that match molecular beams, one of them RPBE), the mean absolute error was 0.41 eV (46% of the mean size) in rev-vdW-DF2, 0.50 (55%) in r²SCAN+rVV10, 0.35 (39%) in optB88-vdW and 0.16 (18%) in RPBE. On average rev-vdW-DF2 put the 7 from the gas 0.56 eV (77%) too low, the 5 splittings on the surface 0.29 eV (31%) too low and the 3 recombinations 0.28 eV (22%) too high. In rev-vdW-DF2, 29 differences between them of over 0.2 eV (0.87 on average) were 58% off, and 86% had the right sign. So rev-vdW-DF2 missed our pass mark (0.2 eV and 25%, with differences under 50% off and 85% right in sign). RPBE met it. Trends between faces are barely tested. No measured case had a halogen, a precursor or a large ligand, or was on Mo or a silicide. In all 26 whole reactions that were checked against tabulated enthalpies (of metal halides, carbonyls and RuO₄), all four methods put the way from the gaseous precursor to the film too far uphill, by a mean 1.6 to 1.9 eV a molecule (47% to 57% of the mean size). Their spread doesn't show this error, and how it's shared among the steps is unknown."], "members": [{"member": "Mo(110)", "note": "MoH(Cp)* has a ring that lies on the slab, and holds its Mo by only one carbon, so it's well on the way to splitting.", "rev-vdW-DF2": 0.41, "r²SCAN+rVV10": 0.46, "optB88-vdW": 0.37, "RPBE": 0.34}, {"member": "Mo(111)", "rev-vdW-DF2": 0.99, "r²SCAN+rVV10": 1.05, "optB88-vdW": 1.03, "RPBE": 1.37}, {"member": "Mo(321)", "note": "On the lowest proposed path DFT couldn't converge this step's saddle, so the barrier is only an estimate, which may be too high or too low.", "r²SCAN+rVV10": 1.44, "optB88-vdW": 1.25, "RPBE": 1.29}, {"member": "Mo₃Si(110)", "rev-vdW-DF2": 2.41, "r²SCAN+rVV10": 2.63, "optB88-vdW": 2.35, "RPBE": 2.57}, {"member": "Mo₅Si₃(110)", "note": "On a rigid slab the saddle has no imaginary mode, so its lowest one is left out of the rates.", "rev-vdW-DF2": 2.75, "r²SCAN+rVV10": 2.9, "optB88-vdW": 2.68, "RPBE": 2.86}, {"member": "hexagonal MoSi₂(10-11)", "note": "On a rigid slab the saddle has no imaginary mode, so its lowest one is left out of the rates.", "rev-vdW-DF2": 2.71, "r²SCAN+rVV10": 2.94, "optB88-vdW": 2.52, "RPBE": 2.7}, {"member": "tetragonal MoSi₂(110)", "note": "On a rigid slab the saddle has no imaginary mode, so its lowest one is left out of the rates.", "rev-vdW-DF2": 2.76, "r²SCAN+rVV10": 3.06, "optB88-vdW": 2.64, "RPBE": 2.9}, {"member": "tetragonal MoSi₂(112)", "note": "On the lowest proposed path DFT found no saddle, and its products relaxed straight back to the reactants. The path may rise further, so the barrier is a lower bound for it. (Cp)* moves an atom of the slab by 1.29 Å, so it doesn't simply lie on the face as that was cut.", "rev-vdW-DF2": 1.75, "r²SCAN+rVV10": 1.79, "optB88-vdW": 1.58, "RPBE": 1.56}, {"member": "β-Mo₂N(001)", "note": "On the lowest proposed path DFT couldn't converge this step's saddle, so the barrier is only an estimate, which may be too high or too low.", "rev-vdW-DF2": 1.53, "r²SCAN+rVV10": 1.56, "optB88-vdW": 1.49, "RPBE": 1.96}]}]}